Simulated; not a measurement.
{"formula": "Fe5Al3", "space_group": "Cmmm", "property": "barrier to an atom's migration", "of": {"atom": "Fe", "mechanism": "vacancy", "path": "the easiest"}, "method": {"name": "a search for hops in the learned potential PET-OMat, which gave no path to be calculated in r²SCAN", "program": "UPET 0.3.1 and ASE 3.30", "known_error": "For vacancies in eight pure metals in our tests, plain r²SCAN missed measured barriers by 0.12 eV on average."}, "notes": ["Within one search, any second potential only recalculates the energies, with no atom moved, and its figures aren't given here.", "The remaining notes are on the crystal's structure and ground state.", "r²SCAN puts the magnetic metals Cr, Fe and Co too low in energy beside many of their compounds, so one that has been made can seem unstable, most of all where that element is among its competing phases.", "r²SCAN can give a metal moments that are too large, or that the real one lacks, and can choose the wrong order."], "caution": "Some of these results are doubtful; see the notes after them.", "structure": {"cell": {"a": 5.395, "b": 8.638, "c": 4.305}, "sites": [["Fe", "2a", 0, 0, 0], ["Fe", "4e", 0.25, 0.25, 0], ["Fe", "4h", 0.2557, 0, 0.5], ["Al", "2b", 0.5, 0, 0], ["Al", "4j", 0, 0.2426, 0.5]], "relaxed_in": "r²SCAN", "starting_structure": "a calculated one from the Alexandria database"}, "values": {"barrier_eV": null}, "ground_state": {"method": "r²SCAN", "program": "dft", "energy_above_hull_meV_per_atom": 82, "magnetic_order": "ferromagnetic"}, "notes_on_the_results": {"notes": ["No barrier is given, since the perfect crystal is unstable in the learned potential PET-OMat: relaxed from small random shifts, its atoms end up to 0.4 Å from their sites, and its energy falls by 8 meV per atom, which is too far for the search to follow hops between those sites. That rests on structures that the potential relaxed and DFT didn't.", "The remaining notes are on the crystal's structure and ground state.", "The search of magnetic orders also led to another form, with space group Cmmm and 12.61 Å³ per atom, which is 33 meV per atom lower.", "Another structure of this formula, one built by analogy with a form of Ni₅Al₃, in space group Cmmm too, with much the same sites, lies 33 meV per atom below the crystal."]}, "run_times": {"this_property": ["The learned potential PET-OMat, relaxations and nudged elastic bands for a vacancy's hops, unfinished (47 atoms): 14 s on 16 vCPUs (Intel Xeon)."]}}